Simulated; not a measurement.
{"material": "amorphous SiO₂/largely crystalline HfO₂ with an oxide layer of 50% Be and 50% Nb, at 10.9×10¹⁴ cations/cm²", "family": "thinner and thicker dipole layers between amorphous silica and largely crystalline hafnia", "design": {"dopant": "Nb", "codopant": "Be", "share": 50, "cations": 12}, "added_cations_1e14_per_cm2": {"Be": 5.44, "Nb": 5.44}, "method": "Learned potentials made this structure. NEP89 quenched the two films, and PET-MAD relaxed them, and then, with every mass set to 25 u, melted the middle of the stack at 5000 K, held it at 3200 K for 4.5 ps, cooled it to 1400 K in 9 ps and then to 100 K, and relaxed it. r²SCAN at 500 eV (PAW, Γ point, dipole correction) then relaxed it for up to 12 steps, towards 0.12 eV/Å. Atoms tagged 0 stayed where the potentials put them, and those tagged 2 moved as one body. The undoped stacks' and crystalline oxides' values were calculated beforehand in the DFT code, with the same PAW files. A threshold shift is the vacuum step of a blank, which is the same stack with a layer of HfO₂, less this stack's. The blank's layer has as many cations as this one. What HSE06 adds to the blank is taken from a blank with eight. No cell was tested for whether bonds still join the silica to the hafnia.", "check_against_measurements": "At this dose the method failed its check. With La, Al and Y, mean shifts from the blank were 0.37 V off, where predicting no shift gives 0.29, though the three came out in the measured order. From the stack with no layer, which wasn't the check's zero, they were 0.20 V off. The measured values were interpolated or scaled from other doses, and the other elements and quantities are unchecked at this one. No measured shift was compared for Be. No measured shift was compared for Nb.", "limits": "There is no silicon channel, gate metal or fixed charge, and the layer was put at the interface by hand. The potentials have no explicit long-range electrostatics. PET-MAD's energies favour large dipoles more than r²SCAN's do, so it probably exaggerates differences between layers. The slab's free faces can set its gap. The melt's height is fixed by an assumed volume for each oxide, which the added thickness mostly repeats.", "note": "This is one small glass. Its step scatters from glass to glass by 0.6 to 1.2 V, depending on the layer, so only the mean of many is a prediction. A state's shares are as the DFT code divides it among the atoms, and another division would give other shares.", "zero_of_the_shifts": "The blank only adds HfO₂ to HfO₂, which should shift nothing, yet its vacuum step lies 0.41 ± 0.05 V from that of the stack with no layer, for an unknown cause. So the zero of these shifts is unsure by about that much, and those from the blank were mostly more negative than the measured ones. This layer's mean shift is negative from the blank and positive from the stack with no layer, so the calculation doesn't show which way it moves a threshold.", "threshold_shift_of_all_cells_V": {"mean": -0.128, "standard_error": 0.07, "cells": 126, "mean_from_the_stack_with_no_layer": 0.292}, "r2SCAN": {"vacuum_step_hafnia_less_silica_eV": -1.503, "slab_gap_eV": 3.082, "highest_filled_state_shares": {"O": 0.93, "Si": 0.02, "Hf": 0.02, "Be": 0.02, "Nb": 0.0}, "lowest_empty_state_shares": {"O": 0.32, "Si": 0.01, "Hf": 0.02, "Be": 0.0, "Nb": 0.66}, "threshold_shift_V": -0.48, "largest_force_left_eV_per_angstrom": 0.112, "dopants": {"Be": {"effective_coordination_number": 3.12, "oxygen_bond_angstrom": 1.564, "share_of_its_oxygens_on_Si": 0.28, "share_of_its_oxygens_on_Hf": 0.61}, "Nb": {"effective_coordination_number": 4.66, "oxygen_bond_angstrom": 1.912, "share_of_its_oxygens_on_Si": 0.17, "share_of_its_oxygens_on_Hf": 0.52}}, "Si_O_Si_bridges": 44, "oxygens_on_one_Si": 8, "O_O_bonds": 0}, "structure_from_the_learned_potentials": {"cell_angstrom": [10.5, 10.5, 30.0], "elements": "O Si O O O O O O O O O O O Si Si Si O O Si Si O O O O Si Si O Si Si O Si O Si O O O O Si O Si Si O O O Si O O O O O Si O O O O O O O Si O Si O Si O O Si Si Si Si O O O Hf O O Hf Hf O O O O O O O O O O O O Hf O O O Hf O Hf O O O O O O Hf O Hf O O Hf Hf Hf O O Hf O O O Hf Hf O O O O Hf O Hf Hf O Hf O Hf O Hf O O Hf Hf O O O Hf O O O Hf O O O Be O Nb Nb Be Nb O Be Nb O O O O O Be Be O Nb Be O O O O Nb O O O O O O", "tags": "011001110001000011001101111100011001001110000010100101100001111000110011111211222221112122211112112122211122112122221122112121221122211222111212111111111111111111111111111111111", "positions_angstrom": [[9.02, 7.674, 6.222], [6.262, 9.132, 11.987], [3.204, 7.306, 10.985], [6.569, 7.898, 8.832], [5.704, 0.952, 7.874], [4.65, 9.316, 11.769], [6.552, 7.584, 12.368], [2.654, 1.759, 9.763], [7.184, 9.766, 6.284], [5.627, 4.313, 5.656], [6.888, 3.154, 7.541], [1.025, 3.034, 11.4], [9.786, 10.264, 6.182], [10.114, 6.482, 6.56], [3.222, 9.884, 6.502], [6.782, 3.162, 5.913], [6.739, 10.012, 13.255], [7.942, 5.464, 12.567], [4.653, 4.762, 6.922], [9.652, 3.538, 6.197], [5.796, 6.012, 10.589], [0.644, 7.533, 10.72], [3.261, 10.345, 8.055], [5.692, 2.446, 9.927], [6.382, 5.948, 12.134], [1.949, 6.828, 10.088], [1.907, 9.836, 10.281], [9.965, 8.243, 11.556], [9.175, 4.836, 8.819], [6.327, 1.685, 5.422], [5.993, 0.391, 6.35], [6.964, 9.718, 10.612], [1.434, 10.149, 11.808], [0.166, 2.249, 6.055], [3.303, 5.57, 6.498], [4.997, 4.938, 18.27], [5.41, 5.811, 7.888], [2.508, 6.942, 6.914], [5.371, 1.496, 12.457], [5.312, 2.752, 11.467], [7.758, 8.771, 9.55], [2.224, 7.022, 8.507], [3.272, 8.268, 6.422], [9.987, 6.098, 8.152], [8.67, 9.215, 6.713], [1.891, 0.118, 5.881], [8.707, 7.956, 10.593], [4.352, 3.371, 7.758], [9.051, 0.516, 15.332], [10.084, 5.055, 5.75], [0.534, 0.724, 6.585], [9.673, 4.45, 10.295], [1.067, 7.062, 6.203], [2.101, 1.038, 12.257], [6.392, 3.871, 11.862], [8.748, 9.251, 8.334], [8.274, 3.358, 5.341], [9.363, 3.619, 7.78], [5.638, 2.512, 8.347], [2.499, 4.598, 13.32], [5.775, 0.718, 13.828], [3.896, 7.548, 13.566], [0.511, 4.519, 11.199], [4.597, 10.316, 5.782], [0.81, 0.624, 8.214], [6.348, 6.304, 9.088], [2.437, 2.303, 11.276], [3.481, 8.313, 12.224], [2.168, 0.381, 9.104], [7.698, 5.417, 9.083], [3.75, 3.191, 11.552], [1.682, 5.26, 10.369], [5.532, 7.603, 20.638], [6.88, 6.103, 20.308], [6.761, 1.733, 14.66], [2.011, 0.874, 24.226], [7.958, 10.074, 16.833], [0.25, 6.152, 20.707], [3.76, 7.273, 24.658], [3.76, 10.08, 24.599], [7.259, 10.082, 24.606], [7.262, 2.023, 24.657], [3.761, 4.83, 24.604], [9.775, 1.016, 19.778], [7.39, 1.036, 20.83], [4.164, 3.098, 20.995], [9.001, 4.877, 22.65], [8.062, 4.353, 18.663], [9.01, 7.598, 22.843], [9.01, 0.876, 24.229], [5.509, 10.125, 22.645], [10.336, 8.829, 20.642], [4.426, 6.43, 15.944], [5.417, 1.353, 20.843], [1.966, 7.93, 19.302], [2.011, 6.125, 24.231], [0.543, 4.8, 16.687], [2.259, 5.305, 18.602], [9.0, 10.126, 22.645], [7.314, 3.691, 21.085], [7.259, 4.832, 24.612], [5.51, 4.876, 22.65], [5.512, 0.875, 24.23], [7.408, 1.273, 17.818], [5.554, 4.464, 20.308], [3.841, 8.594, 21.032], [3.761, 2.021, 24.656], [0.262, 3.461, 23.131], [0.078, 7.584, 15.106], [2.178, 6.285, 20.385], [2.009, 4.872, 22.648], [6.027, 2.626, 19.319], [3.763, 8.71, 23.128], [2.012, 2.346, 22.839], [5.511, 7.598, 22.845], [2.008, 10.121, 22.643], [0.023, 8.235, 18.623], [8.953, 5.325, 20.474], [0.259, 10.08, 24.596], [0.262, 7.273, 24.656], [2.834, 4.411, 15.664], [1.907, 2.378, 17.725], [0.262, 8.71, 23.127], [0.962, 7.324, 16.977], [7.261, 3.466, 23.134], [8.696, 9.921, 20.531], [7.262, 7.274, 24.659], [3.762, 3.462, 23.13], [9.816, 3.582, 20.417], [8.263, 2.447, 19.56], [0.263, 2.021, 24.656], [9.01, 6.127, 24.234], [5.513, 2.348, 22.845], [9.075, 8.232, 16.344], [3.357, 3.654, 17.41], [5.512, 6.126, 24.234], [9.011, 2.35, 22.842], [0.26, 4.831, 24.602], [7.156, 8.716, 21.07], [3.409, 9.455, 18.962], [4.188, 5.969, 20.69], [2.011, 7.595, 22.841], [0.392, 10.063, 17.619], [7.26, 8.715, 23.131], [4.766, 2.415, 17.094], [3.635, 9.664, 17.098], [6.234, 9.406, 16.441], [7.826, 3.898, 12.333], [10.335, 9.829, 11.827], [0.981, 4.602, 14.566], [5.477, 6.548, 17.405], [1.369, 5.901, 17.445], [8.6, 2.19, 14.629], [9.754, 2.616, 17.806], [4.757, 9.938, 16.069], [0.79, 1.112, 18.534], [9.727, 5.825, 14.817], [0.066, 5.085, 12.665], [9.375, 6.482, 18.411], [1.725, 6.573, 14.625], [9.754, 7.604, 13.051], [8.465, 7.164, 17.319], [9.311, 6.006, 13.177], [4.603, 0.193, 14.742], [3.674, 5.804, 14.2], [5.972, 1.961, 17.876], [8.613, 2.703, 12.867], [0.067, 3.023, 14.712], [5.028, 7.865, 18.681], [4.923, 0.079, 19.547], [9.255, 4.261, 17.185], [2.077, 0.392, 19.59], [8.534, 9.157, 18.638], [2.103, 9.016, 12.736], [5.28, 5.467, 13.296], [7.219, 6.4, 16.912], [8.174, 3.705, 15.801]]}, "structure_after_r2SCAN": {"cell_angstrom": [10.5, 10.5, 30.0], "elements": "O Si O O O O O O O O O O O Si Si Si O O Si Si O O O O Si Si O Si Si O Si O Si O O O O Si O Si Si O O O Si O O O O O Si O O O O O O O Si O Si O Si O O Si Si Si Si O O O Hf O O Hf Hf O O O O O O O O O O O O Hf O O O Hf O Hf O O O O O O Hf O Hf O O Hf Hf Hf O O Hf O O O Hf Hf O O O O Hf O Hf Hf O Hf O Hf O Hf O O Hf Hf O O O Hf O O O Hf O O O Be O Nb Nb Be Nb O Be Nb O O O O O Be Be O Nb Be O O O O Nb O O O O O O", "tags": "011001110001000011001101111100011001001110000010100101100001111000110011111211222221112122211112112122211122112122221122112121221122211222111212111111111111111111111111111111111", "positions_angstrom": [[9.02, 7.674, 6.222], [6.28, 9.206, 11.938], [3.216, 7.363, 10.975], [6.569, 7.898, 8.832], [5.704, 0.952, 7.874], [4.667, 9.408, 11.715], [6.579, 7.662, 12.31], [2.646, 1.772, 9.755], [7.184, 9.766, 6.284], [5.627, 4.313, 5.656], [6.888, 3.154, 7.541], [1.075, 3.083, 11.43], [9.786, 10.264, 6.182], [10.114, 6.482, 6.56], [3.222, 9.884, 6.502], [6.782, 3.162, 5.913], [6.803, 10.07, 13.196], [8.002, 5.551, 12.553], [4.653, 4.762, 6.922], [9.652, 3.538, 6.197], [5.798, 6.042, 10.59], [0.651, 7.58, 10.688], [3.261, 10.345, 8.055], [5.725, 2.463, 9.921], [6.443, 6.025, 12.113], [1.963, 6.86, 10.089], [1.938, 9.845, 10.289], [9.981, 8.292, 11.527], [9.175, 4.836, 8.819], [6.327, 1.685, 5.422], [5.993, 0.391, 6.35], [6.978, 9.778, 10.558], [1.458, 10.187, 11.806], [0.166, 2.249, 6.055], [3.303, 5.57, 6.498], [5.211, 5.224, 18.177], [5.41, 5.811, 7.888], [2.508, 6.942, 6.914], [5.467, 1.579, 12.452], [5.37, 2.816, 11.454], [7.755, 8.783, 9.538], [2.224, 7.022, 8.507], [3.272, 8.268, 6.422], [9.987, 6.098, 8.152], [8.67, 9.215, 6.713], [1.891, 0.118, 5.881], [8.71, 7.992, 10.592], [4.352, 3.371, 7.758], [9.227, 0.672, 15.287], [10.084, 5.055, 5.75], [0.534, 0.724, 6.585], [9.693, 4.46, 10.298], [1.067, 7.062, 6.203], [2.139, 1.068, 12.248], [6.462, 3.931, 11.82], [8.748, 9.251, 8.334], [8.274, 3.358, 5.341], [9.363, 3.619, 7.78], [5.638, 2.512, 8.347], [2.584, 4.73, 13.242], [5.879, 0.788, 13.803], [4.02, 7.641, 13.508], [0.529, 4.555, 11.21], [4.597, 10.316, 5.782], [0.81, 0.624, 8.214], [6.348, 6.304, 9.088], [2.475, 2.335, 11.266], [3.522, 8.385, 12.193], [2.168, 0.381, 9.104], [7.698, 5.417, 9.083], [3.794, 3.215, 11.531], [1.695, 5.299, 10.383], [5.732, 7.865, 20.536], [7.082, 6.381, 20.219], [6.882, 1.763, 14.661], [2.199, 1.152, 24.124], [8.07, 10.266, 16.758], [0.458, 6.428, 20.536], [3.948, 7.55, 24.556], [3.948, 10.358, 24.496], [7.447, 10.359, 24.504], [7.45, 2.301, 24.554], [3.949, 5.108, 24.501], [9.967, 1.276, 19.682], [7.595, 1.306, 20.738], [4.366, 3.369, 20.886], [9.189, 5.155, 22.548], [8.247, 4.603, 18.561], [9.197, 7.876, 22.74], [9.198, 1.154, 24.126], [5.697, 10.403, 22.542], [10.514, 9.085, 20.553], [4.483, 6.583, 15.9], [5.625, 1.624, 20.749], [2.12, 8.232, 19.185], [2.199, 6.402, 24.128], [0.744, 5.014, 16.651], [2.494, 5.621, 18.516], [9.188, 10.403, 22.542], [7.512, 3.961, 20.981], [7.446, 5.11, 24.51], [5.698, 5.154, 22.547], [5.7, 1.153, 24.128], [7.579, 1.507, 17.695], [5.757, 4.732, 20.193], [3.965, 8.763, 20.934], [3.948, 2.298, 24.554], [0.449, 3.739, 23.028], [0.216, 7.746, 15.031], [2.405, 6.631, 20.307], [2.196, 5.15, 22.546], [6.229, 2.878, 19.216], [3.95, 8.988, 23.025], [2.199, 2.624, 22.736], [5.699, 7.875, 22.743], [2.196, 10.399, 22.541], [0.185, 8.481, 18.514], [9.157, 5.586, 20.358], [0.446, 10.358, 24.494], [0.449, 7.55, 24.554], [2.966, 4.523, 15.566], [2.109, 2.673, 17.712], [0.449, 8.987, 23.024], [1.125, 7.544, 16.878], [7.449, 3.744, 23.031], [8.892, 10.186, 20.436], [7.45, 7.552, 24.556], [3.949, 3.739, 23.028], [10.013, 3.845, 20.332], [8.466, 2.706, 19.461], [0.45, 2.299, 24.553], [9.197, 6.405, 24.131], [5.701, 2.626, 22.742], [9.234, 8.454, 16.261], [3.554, 3.932, 17.357], [5.7, 6.404, 24.132], [9.199, 2.627, 22.74], [0.447, 5.109, 24.499], [7.34, 8.995, 20.973], [3.56, 9.728, 18.923], [4.395, 6.214, 20.591], [2.198, 7.873, 22.738], [0.603, 10.31, 17.551], [7.448, 8.993, 23.028], [4.952, 2.688, 17.011], [3.754, 9.885, 17.058], [6.349, 9.513, 16.404], [7.892, 3.985, 12.299], [10.36, 9.878, 11.806], [1.1, 4.732, 14.546], [5.627, 6.839, 17.276], [1.559, 6.142, 17.376], [8.694, 2.332, 14.63], [9.941, 2.879, 17.707], [4.882, 10.077, 16.043], [0.986, 1.37, 18.457], [9.824, 5.96, 14.858], [0.102, 5.157, 12.668], [9.535, 6.704, 18.274], [1.827, 6.696, 14.551], [9.798, 7.664, 13.024], [8.629, 7.359, 17.184], [9.369, 6.087, 13.202], [4.696, 0.266, 14.699], [3.768, 5.898, 14.149], [6.175, 2.243, 17.766], [8.703, 2.822, 12.866], [0.166, 3.177, 14.738], [5.184, 8.106, 18.602], [5.126, 0.28, 19.533], [9.409, 4.513, 17.058], [2.273, 0.7, 19.545], [8.714, 9.422, 18.55], [2.13, 9.056, 12.739], [5.388, 5.528, 13.301], [7.365, 6.627, 16.783], [8.249, 3.857, 15.76]]}, "run_times": ["melt and quench of 2 cells with the learned potential PET-MAD, 64 runs (177 atoms): 2,100 to 5,420 s each on 4 vCPUs (AMD EPYC, Intel Xeon).", "r²SCAN relaxation, 127 runs (177 atoms): 115 to 738 s each on 16 vCPUs (AMD EPYC, Intel Xeon).", "HSE06 single point, 4 runs (177 atoms): 435 to 541 s each on 16 vCPUs (AMD EPYC)."]}